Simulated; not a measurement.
{"formula": "Rb3CmO4", "space_group": "P2/c", "property": "refractive index and optical absorption", "method": {"name": "r²SCAN by independent particles, moved to HSE06's gap, without excitons, local fields, phonons or spin–orbit coupling", "program": "dft", "known_error": "We have no test on magnets, and in our tests on 54 other crystals with direct gaps over 1.2 eV, it missed the refractive index measured below the gap by 3% on average."}, "notes": ["Spin–orbit coupling, which is left out, widens the band gap by an estimated 0.06 eV, and may move the onsets by as much.", "The onsets share the error of HSE06's gap. We have no test on such magnets, and in our tests on four magnetic dioxides of actinides HSE06 missed the measured gap by 0.3 eV on average.", "Coordinates of k are in the reciprocal axes of the conventional cell.", "The remaining notes are on the crystal's structure and ground state.", "Nearly all the compounds of Cm from which the hull is built are copies of like elements' compounds, so a missing competing phase is likelier than usual.", "A partly filled 5f shell has several states in r²SCAN, and a calculation can end in one that is up to 0.1 eV per atom above the lowest, with another gap and another ranking of the magnetic orders.", "The ground state's moments on curium are the spins alone, without the orbital moments that spin–orbit coupling brings. The real moments on curium, and their order, may be quite different, or they may vanish.", "r²SCAN puts the filled 5f levels of curium too high and the empty ones too low, so the real gap may be much wider than r²SCAN's, as it was by 1.5 to 2 eV in our tests of three dioxides.", "r²SCAN can choose the wrong magnetic order, or give one to a crystal that really has none."], "caution": "Some of these results are doubtful; see the notes after them.", "values": {"refractive_index_at_long_wavelengths": 1.98, "electronic_permittivity": 3.94, "refractive_index_at_589_nm": 1.98, "refractive_index_at_589_nm_by_polarisation": {"at 19° from c": 1.63, "at 38° from a": 2.12, "along b": 2.17}, "birefringence_at_long_wavelengths": 0.312, "birefringence_at_589_nm": 0.543, "abbe_number": null, "onset_of_direct_absorption_at_1_per_μm_eV": 1.77, "onset_above_band_gap_eV": 0.04, "onset_of_direct_absorption_at_10_per_μm_eV": 3.05, "direct_absorption_at_589_nm_per_μm": 3.1, "efficiency_of_an_ideal_solar_cell_0.5_μm_thick_by_direct_absorption_percent": 26.2}, "structure": {"cell": {"a": 6.898, "b": 7.736, "c": 6.38, "beta": 109.58}, "sites": [["Rb", "2e", 0, 0.1154, 0.25], ["Rb", "2e", 0, 0.6405, 0.25], ["Rb", "2f", 0.5, 0.3862, 0.25], ["Cm", "2f", 0.5, 0.8929, 0.25], ["O", "4g", 0.3002, 0.2966, 0.576], ["O", "4g", 0.3239, 0.0829, 0.0238]], "relaxed_in": "r²SCAN", "starting_structure": "a guess, made by putting other elements into another crystal's structure, with its cell estimated from like compounds, by learned potentials and a fit to DFT's volumes"}, "ground_state": {"method": "r²SCAN", "program": "dft", "energy_above_hull_meV_per_atom": 0, "magnetic_order": "ferromagnetic", "kind_of_order_is_decided_in_this_method": false}, "notes_on_the_results": {"notes": ["Every transition is moved up by 1.15 eV, which makes the least direct gap 1.73 eV, as in HSE06. That is also its band gap.", "The transition across r²SCAN's least direct gap, at the zone-boundary point k = (0, 0.5, 0), is weak: its Kane energy 2|p|²/m is 0.05 eV, as a mean over polarisations. No transition at that point up to 3.0 eV higher has a mean Kane energy of 1 eV.", "Some polarisation reaches 1 per μm at 1.73 eV, and at 1.99 eV all of them do, a spread of 0.26 eV. The first polarisation lies at 8° from c and the last nearly perpendicular to the bc plane, 89° apart.", "Up to 9 eV, the mean ε₂, smoothed by 0.1 eV, has peaks of 0.86 at 2.0 eV, 1.4 at 3.2 eV, 4.4 at 5.2 eV and 2.5 at 7.4 eV.", "Light of 589 nm lies above the direct gap, so the index there is the real part of a complex one, which we haven't tested and which can change fast with the wavelength. The mean index doesn't rise from 656 nm to 486, where it is 2.19 and 2.09, so it has no Abbe number.", "Sunlight (AM1.5G) offers 21.6 mA/cm² above the band gap of 1.73 eV, of which a film 500 nm thick on a mirror, with no reflection at its front, absorbs 19.9. With only the radiative loss of a perfect absorber with that gap, a film's efficiency would be 26.2%. That is as uncertain as the absorption near the edge.", "The shift exceeds the gap that it corrects, so the strength of the absorption near the edge is uncertain. Where that absorption is strong, the index is uncertain too, even at long wavelengths. In a magnet one shift for all transitions is crude, and those within an ion's own shell, which colour many such crystals, are missing. If p, d or f levels of Cm form a band edge, spin–orbit coupling mixes them, which can brighten a weak or forbidden transition, though not one that parity forbids, and can shrink the spread between polarisations. r²SCAN misplaces the f levels of Cm, so the transitions from or to them are unreliable.", "The remaining notes are on the crystal's structure and ground state.", "The magnetic order is undecided, since the lowest states are too close to rank with confidence.", "The gap depends on the order: in r²SCAN and on the same k-points, another state, with opposed spins and no net moment, has a gap that is 0.06 eV wider."]}, "run_times": {"this_property": ["HSE06 single point with band energies (16 atoms, 24 k-points, bands at 5 k-points, spin-polarised): 4.3 min on 16 vCPUs (Intel Xeon).", "PBEsol+U single point, 6 runs (16 atoms, 8 k-points, spin-polarised): 11 to 26 s each on 4 vCPUs (Intel Xeon), summing to 1.9 min.", "PBEsol+U search for the lowest filling of the orbitals (16 atoms, 8 k-points, spin-polarised, light settings): 13 s on 4 vCPUs (Intel Xeon).", "HSE06 single point (16 atoms, 24 k-points, spin-polarised): 2.5 min on 16 vCPUs (Intel Xeon).", "r²SCAN single point with independent-particle optics, 2 runs (16 atoms, 160 k-points, spin-polarised): 40 s (1 k-point for the optics, 47 empty bands) and 9.2 min (86 empty bands, k·p interpolation between the k-points) on 16 vCPUs.", "Together these used 4.6 vCPU-hours."]}}